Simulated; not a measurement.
{"fragment": "Ru(chd)(CO)3", "formula": "RuC9H8O3", "covered_by": "O*, 10 in the cell, or 5.9 a nm²", "abbreviations": {"chd": "1,3-cyclohexadiene, C6H8"}, "face": "Ru(10-15)", "about": "Part of a network of reactions for the thermal atomic layer deposition of Ru on itself. The slab was cut from the crystal at rev-vdW-DF2's lattice (a = 2.711, c = 4.276 Å), and is 7.2 Å thick, with its lowest 50% of atoms held. It has narrow (0001) terraces, between steps of both close-packed sorts. In rev-vdW-DF2's tests of this slab with Cl, CO and an adatom, a finer k-mesh than the energies' moved an energy of adsorption by up to 0.01 eV (0.6%), a wider cell (where the site was the same) by 0.01 eV (0.6%), and more held layers by 0.13 eV (7.0%), where the percentages are of those energies' mean size.", "method": "Plane-wave PAW DFT in our DFT code. rev-vdW-DF2 made the structures and vibrations, from starts that learned potentials proposed, and r²SCAN+rVV10, optB88-vdW and RPBE are single points on those structures. optB88-vdW is close kin to rev-vdW-DF2, so their agreement shows little. RPBE has no dispersion, so it binds large fragments too weakly, to the slab and to each other. A star marks what is adsorbed. Energies are electronic, with no zero-point energy unless they say so. PET-MAD ran with D3 dispersion. The slab is Ru100, with its lowest 50 atoms held, in a cell of 1.69 nm² by 27.5 Å, with a dipole correction. Its k-mesh is 2×2 shifted for structures and 2×2 shifted for energies, which are extrapolated from a Gaussian smearing of 0.2 eV. Each energy had a search for lower electronic states. rev-vdW-DF2's also tested for a magnet, and the other methods have spin only where it found one. In a bond or a structure the slab's atoms are marked (s) and the layer's (l), and z is from the slab's highest atom under the layer alone. Atoms count as bonded within 1.22 times the sum of their covalent radii plus 0.1 Å, and hollows of different stacking aren't told apart. Wavenumbers are with the slab held still, so by the reduced mass the stretch of a bond to one of its atoms is too low, by up to about half where that atom is much the lighter. The layer is held still too, so the stretch of a heavy atom's bond to one of its light atoms can be several times too low. The layer's copies are spectators, and whatever the equation names is added to them. Every structure has that same count, which stay whole on the slab but are arranged anew, and its energy is taken against the layer alone, as its own search arranged it, which needn't be the lowest way. What is added can squeeze the spectators into the rest of a small cell, which can cost more than on a wide face at this coverage. Only a metal atom that is added, bare or in a complex, may bond to spectators, and not if one of its ligands is their like. Any other bond to one counts as another species, and so as another step. Whether such a layer would form, or last at a process's temperature, isn't tested here.", "the_layer_alone_in_rev-vdW-DF2": {"copies_by_their_bonds": {"O to 3 Ru": 8, "O to 2 Ru": 2}}, "known_errors": ["Against 9 binding energies of H, O and small molecules on Ru, Rh and Ir, derived from measurements, the mean absolute error was 0.33 eV (29% of the mean size) in rev-vdW-DF2, 0.49 (43%) in r²SCAN+rVV10, 0.33 (29%) in optB88-vdW and 0.29 (25%) in RPBE. In rev-vdW-DF2, all of them were too strong. RPBE's error is mostly that of NH₃ and two alkanes, which it binds too weakly or not at all. In rev-vdW-DF2, 7 differences between them of over 0.2 eV (0.61 on average) were 25% off, and 100% had the right sign. So rev-vdW-DF2 missed our pass mark (0.2 eV and 25%, with differences under 50% off and 85% right in sign). Trends between faces are barely tested. No measured case had a halogen, a precursor or a large ligand, or was on Mo or a compound.", "In all 26 whole reactions that were checked against tabulated enthalpies (of metal halides, carbonyls and RuO₄), all four methods put the way from the gaseous precursor to the film too far uphill, by a mean 1.6 to 1.9 eV a molecule (47% to 57% of the mean size). Their spread doesn't show this error, and how it's shared among the steps is unknown.", "That check is of clean faces. Among spectators only two values were checked, water's binding among O on Ru and CO's barrier to burning among O on Rh (with 0.44 of a layer, against the measured 0.5), and the mean absolute error was 0.18 eV (20% of the mean size) in rev-vdW-DF2, 0.33 (37%) in r²SCAN+rVV10, 0.18 (21%) in optB88-vdW and 0.27 (30%) in RPBE. These are too few for a pass.", "A lower arrangement may exist. A fragment that is no step's reactant has seldom had such a start.", "Of 161 random states and tops on covered faces, a search twice as long from another seed found one lower by over 0.1 eV for 29 (18%), by 1.12 eV at most, and only a higher one for 25. It found one for 1 of the 2 that had none.", "In 14 random cases with no spin in the narrower cells, VASP's r²SCAN+rVV10 gave the saddles' heights over their two ends within 0.008 eV of this program's on average (1.0% of their mean size), and 0.04 eV at worst."], "search": "The learned potential PET-MAD relaxed 56 starts, and then 32 changes to the lowest. The starts brought the free molecule down onto the layer or into a hole in it, or took its poses from the clean face, so a lower form may lie behind a barrier. One more had DFT's state on the clean face, held while the spectators settled. Another learned potential relaxed the lowest again. DFT relaxed 9 of the proposed structures. The given state is from one that was taken from the path of a step.", "reaction": "Ru(chd)(CO)3(g) → Ru(chd)(CO)3*", "its_energy_eV": {"covered": {"rev-vdW-DF2": -2.53, "r²SCAN+rVV10": -3.02, "optB88-vdW": -2.58, "RPBE": 0.22, "range": "3.24 eV, 155% of their mean size (0.49 eV without RPBE)", "signs": "differ, but only by RPBE's"}, "clean": {"rev-vdW-DF2": -4.4, "r²SCAN+rVV10": -5.06, "optB88-vdW": -4.28, "RPBE": -1.91}}, "rise_from_the_clean_face_eV": {"rev-vdW-DF2": 1.86, "r²SCAN+rVV10": 2.04, "optB88-vdW": 1.71, "RPBE": 2.13, "range": "0.42 eV, 22% of their mean size (0.33 eV without RPBE)", "signs": "agree"}, "entrance": "PET-MAD pressed the molecule through the layer onto the slab and lifted it off in several ways, and DFT relaxed only the highest point of the lowest one or two, with the height of its centre held and springs that keep its bonds from stretching far, which can raise it. A point whose layer then moved by over 0.8 Å is passed over, so the easiest way in may be lower. It lay 3.1 Å from the slab, and at -0.37 eV against the free molecule in rev-vdW-DF2. So no clear barrier over the gas was seen, but the potential may hide one further in.", "in_rev-vdW-DF2": {"bonded": "Ru to 3 Ru; C to 2 Ru (×2); C to 1 Ru; O to 1 Ru (×2)", "bonded_on_the_clean_face": "Ru to 3 Ru; C to 1 Ru (×2); C to 2 Ru (×2); O to 1 Ru (×2)", "bonds_to_the_slab_Å": {"Ru1–Ru(s)": [2.85, 3.03, 3.05], "C16–Ru(s)": [1.97, 2.02], "C18–Ru(s)": [2.0], "O19–Ru(s)": [2.32], "C20–Ru(s)": [2.02, 2.36], "O21–Ru(s)": [2.14]}, "own_bonds_Å": {"Ru1–C2": 2.16, "Ru1–C4": 2.26, "C2–C4": 1.44, "Ru1–C6": 2.54, "C4–C6": 1.39, "C6–C8": 1.49, "C8–C11": 1.54, "Ru1–C14": 2.31, "C2–C14": 1.41, "C11–C14": 1.5, "Ru1–O17": 2.34, "C16–O17": 1.21, "Ru1–C18": 1.98, "C18–O19": 1.23, "Ru1–C20": 2.01, "C20–O21": 1.25}, "bader_charge_e": -0.62, "bader_charges_e": {"Ru1": 0.67, "C2": -0.08, "C4": -0.08, "C6": -0.08, "C8": 0.05, "C11": 0.06, "C14": -0.07, "C16": 0.6, "O17": -1.14, "C18": 0.6, "O19": -1.1, "C20": 0.5, "O21": -1.06}, "work_function_eV": {"the_layer_alone": 5.87, "with_it": 5.04}, "wavenumbers_cm-1": "63 72 82 104 116 121 151 166 172 183 213 228 253 282 294 307 324 363 373 384 414 422 447 460 531 537 553 576 642 751 817 833 860 888 935 964 982 996 999 1069 1136 1150 1170 1218 1285 1315 1344 1402 1409 1418 1423 1454 1502 1521 1580 2904 2916 2979 3004 3072 3078 3093 3106", "to_the_nearest_spectators_Å": ["H7–O(l) 2.18", "H5–O(l) 2.32", "O17–O(l) 2.80"], "structure_Å": "Ru1 0.00 0.00 1.37; C2 0.30 -0.80 3.36; H3 1.05 -1.59 3.42; C4 -1.07 -1.10 3.03; H5 -1.38 -2.12 2.78; C6 -1.99 -0.06 2.95; H7 -2.98 -0.28 2.54; C8 -1.84 1.23 3.68; H9 -2.25 2.05 3.06; H10 -2.51 1.17 4.56; C11 -0.39 1.53 4.11; H12 -0.29 1.46 5.20; H13 -0.12 2.56 3.84; C14 0.60 0.57 3.53; H15 1.66 0.84 3.65; C16 -0.26 2.83 0.39; O17 -0.51 2.29 1.44; C18 0.30 -1.87 0.80; O19 0.84 -2.90 1.17; C20 2.00 0.13 1.19; O21 2.87 -0.52 1.78; Ru(s) 0.43 0.59 -1.57; Ru(s) -2.06 0.68 -0.77; Ru(s) -0.83 -1.61 -0.83; Ru(s) -0.83 3.00 -1.54; Ru(s) 1.14 4.11 -0.15; Ru(s) 0.42 -3.98 -0.84; Ru(s) 2.43 1.58 -0.15; Ru(s) 3.76 -0.65 -0.17; O(l) -4.66 -0.54 1.18; O(l) -3.04 -2.84 1.33; O(l) -3.11 1.80 0.54"}, "notes": ["Ru(chd)(CO)3* is bound differently on the clean face (Ru to 3 Ru; C to 1 Ru (×2); C to 2 Ru (×2); O to 1 Ru (×2)), so the two faces' values are of unlike states."], "doubts": ["Some of these results are doubtful; see the notes after them."], "notes_on_the_results": {"doubts": ["Ru(chd)(CO)3* has a ligand that touches its Ru only by another atom than the usual C, which is 3.01 Å away.", "In rev-vdW-DF2 1 of 9 starts of Ru(chd)(CO)3* didn't stay as they were. The lowest of those became Ru(chd)(CO)2* + CO*, 0.20 eV above the given state, which may be short-lived.", "In rev-vdW-DF2 1 of 5 starts of Ru(chd)(CO)3* on the clean face didn't stay as they were. The lowest of those became Ru(chd)(CO)2* + CO*, 0.67 eV below the given state, which may be short-lived.", "On PET-MAD 11 of 64 starts of Ru(chd)(CO)3* on the clean face broke up, so it may split as it lands. Its state is only the lowest that stayed whole."]}, "run_times": ["a search for a fragment's layers with the learned potential PET-MAD (140 atoms): 4,876 s on 16 vCPUs (AMD EPYC).", "anneals by molecular dynamics, and relaxations with a learned potential, and not DFT (110 atoms): 48 s on one shared H100.", "relaxations with a learned potential, and not DFT, 2 runs (110 to 131 atoms): 1 to 4 s each on one shared H100.", "rev-vdW-DF2 relaxation of a slab in our DFT code, 14 runs (110 to 131 atoms): 116 to 1,844 s each on 16 vCPUs (AMD EPYC, Intel Xeon).", "rev-vdW-DF2 single point on a slab in our DFT code, with a search for lower electronic states, 7 runs (110 to 131 atoms): 52 to 1,259 s each on 16 vCPUs (AMD EPYC, Intel Xeon).", "a search for a fragment's poses with the learned potential PET-MAD (121 atoms): 1,047 s on 16 vCPUs (AMD EPYC).", "a search for a fragment's poses among spectators with the learned potential PET-MAD (131 atoms): 1,625 s on 16 vCPUs (AMD EPYC).", "a search for spectators' places around a held fragment with the learned potential PET-MAD (131 atoms): 178 s on 16 vCPUs (AMD EPYC).", "r²SCAN+rVV10 single point on a slab in our DFT code, with a search for lower electronic states, 4 runs (110 to 131 atoms): 303 to 764 s each on 16 vCPUs (AMD EPYC, Intel Xeon).", "optB88-vdW single point on a slab in our DFT code, with a search for lower electronic states, 4 runs (110 to 131 atoms): 99 to 210 s each on 16 vCPUs (AMD EPYC, Intel Xeon).", "RPBE single point on a slab in our DFT code, with a search for lower electronic states, 4 runs (110 to 131 atoms): 84 to 167 s each on 16 vCPUs (AMD EPYC, Intel Xeon).", "rev-vdW-DF2 force constants of an adsorbate by finite differences in our DFT code, 4 runs (131 atoms): 1,303 to 2,188 s each on 16 vCPUs (AMD EPYC, Intel Xeon).", "rev-vdW-DF2 relaxation with a molecule's height held in our DFT code, with the learned potential PET-MAD choosing the steps, 2 runs (131 atoms): 997 to 1,058 s each on 16 vCPUs (Intel Xeon)."]}